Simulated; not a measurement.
{"step": "Ir(hfac)(CO)2* → Ir(CO)2* + hfac*", "covered_by": "hfac*, 2 in the cell, or 1.1 a nm²", "abbreviations": {"hfac": "hexafluoroacetylacetonate, C5HO2F6"}, "face": "Ir(211)", "about": "Part of a network of reactions for the thermal atomic layer deposition of Ir on itself. The slab was cut from the crystal at rev-vdW-DF2's lattice (a = 3.859 Å), and is 8.5 Å thick, with its lowest 50% of atoms held. It has (111) terraces three atoms wide, between (100) steps. In rev-vdW-DF2's tests of this slab with Cl, CO and an adatom, a finer k-mesh than the energies' moved an energy of adsorption by up to 0.008 eV (0.4%), a wider cell (where the site was the same) by 0.009 eV (0.5%), and more held layers by 0.02 eV (1.2%), where the percentages are of those energies' mean size.", "method": "Plane-wave PAW DFT in our DFT code. rev-vdW-DF2 made the structures and vibrations, from starts that learned potentials proposed, and r²SCAN+rVV10, optB88-vdW and RPBE are single points on those structures. optB88-vdW is close kin to rev-vdW-DF2, so their agreement shows little. RPBE has no dispersion, so it binds large fragments too weakly, to the slab and to each other. A star marks what is adsorbed. Energies are electronic, with no zero-point energy unless they say so. PET-MAD ran with D3 dispersion. The slab is Ir120, with its lowest 60 atoms held, in a cell of 1.82 nm² by 27.5 Å, with a dipole correction. Its k-mesh is 2×2 shifted for structures and 2×2 shifted for energies, which are extrapolated from a Gaussian smearing of 0.2 eV. Each energy had a search for lower electronic states. rev-vdW-DF2's also tested for a magnet, and the other methods have spin only where it found one. In a bond or a structure the slab's atoms are marked (s) and the layer's (l), and z is from the slab's highest atom under the layer alone. Atoms count as bonded within 1.22 times the sum of their covalent radii plus 0.1 Å, and hollows of different stacking aren't told apart. Wavenumbers are with the slab held still, so by the reduced mass the stretch of a bond to one of its atoms is too low, by up to about half where that atom is much the lighter. The layer is held still too, so the stretch of a heavy atom's bond to one of its light atoms can be several times too low. The layer's copies are spectators, and whatever the equation names is added to them. Every structure has that same count, which stay whole on the slab but are arranged anew, and its energy is taken against the layer alone, as its own search arranged it, which needn't be the lowest way. What is added can squeeze the spectators into the rest of a small cell, which can cost more than on a wide face at this coverage. Only a metal atom that is added, bare or in a complex, may bond to spectators, and not if one of its ligands is their like. Any other bond to one counts as another species, and so as another step. Whether such a layer would form, or last at a process's temperature, isn't tested here. Each reactant and product is at its lowest found, in a cell of its own with the whole layer. But Ir(hfac)(CO)2* was sought by landing the free molecule, so a lower form may lie behind a barrier. A path may pass through such a form, and the values still count from the given one.", "the_layer_alone_in_rev-vdW-DF2": {"copies_by_their_bonds": {"C to 1 Ir (×2); O to 1 Ir (×2)": 2}}, "search": "The learned potential PET-MAD began 32 scans, tried tops in 80 further arrangements of the spectators, and refined the lowest. DFT tried 2 of its lowest paths, and a lower one may exist. Moves between sites, of the spectators too, are taken to be faster than the step.", "known_errors": ["Against 15 barriers of small molecules on Ru, Rh, Ir and NiAl, derived from measurements (three are those of functionals that match molecular beams, one of them RPBE), the mean absolute error was 0.41 eV (46% of the mean size) in rev-vdW-DF2, 0.50 (55%) in r²SCAN+rVV10, 0.35 (39%) in optB88-vdW and 0.16 (18%) in RPBE. On average rev-vdW-DF2 put the 7 from the gas 0.56 eV (77%) too low, the 5 splittings on the surface 0.29 eV (31%) too low and the 3 recombinations 0.28 eV (22%) too high. In rev-vdW-DF2, 29 differences between them of over 0.2 eV (0.87 on average) were 58% off, and 86% had the right sign. So rev-vdW-DF2 missed our pass mark (0.2 eV and 25%, with differences under 50% off and 85% right in sign). RPBE met it. Trends between faces are barely tested. No measured case had a halogen, a precursor or a large ligand, or was on Mo or a silicide.", "In all 26 whole reactions that were checked against tabulated enthalpies (of metal halides, carbonyls and RuO₄), all four methods put the way from the gaseous precursor to the film too far uphill, by a mean 1.6 to 1.9 eV a molecule (47% to 57% of the mean size). Their spread doesn't show this error, and how it's shared among the steps is unknown.", "That check is of clean faces. Among spectators only two values were checked, water's binding among O on Ru and CO's barrier to burning among O on Rh (with 0.44 of a layer, against the measured 0.5), and the mean absolute error was 0.18 eV (20% of the mean size) in rev-vdW-DF2, 0.33 (37%) in r²SCAN+rVV10, 0.18 (21%) in optB88-vdW and 0.27 (30%) in RPBE. These are too few for a pass.", "A lower arrangement may exist. A fragment that is no step's reactant has seldom had such a start.", "Of 161 random states and tops on covered faces, a search twice as long from another seed found one lower by over 0.1 eV for 29 (18%), by 1.12 eV at most, and only a higher one for 25. It found one for 1 of the 2 that had none.", "In 14 random cases with no spin in the narrower cells, VASP's r²SCAN+rVV10 gave the saddles' heights over their two ends within 0.008 eV of this program's on average (1.0% of their mean size), and 0.04 eV at worst."], "outcome": "In DFT a rough band between a minimum of the reactants and one of the products showed no saddle above both, so the top is the highest minimum on it.", "entrance": "PET-MAD pressed the molecule through the layer onto the slab and lifted it off in several ways, and DFT relaxed only the highest point of the lowest one or two, with the height of its centre held and springs that keep its bonds from stretching far, which can raise it. A point whose layer then moved by over 0.8 Å is passed over, so the easiest way in may be lower. It lay 4.8 Å from the slab, and at -0.27 eV against the free molecule in rev-vdW-DF2. So no clear barrier over the gas was seen, but the potential may hide one further in. The layer moved by up to 0.5 Å in that relaxation, so a point further in may lie higher.", "in_rev-vdW-DF2": {"apart": {"Ir(hfac)(CO)2*": "Ir to 4 Ir; C to 1 Ir (×4); O to 1 Ir"}, "along_the_path": {"before": {"eV_against_the_top_on_the_structures_mesh": 0.0, "parting_Ir1–O11_Å": 2.5, "bonded": "Ir to 5 Ir; C to 1 Ir (×3); O to 1 Ir"}, "top": {"eV_against_the_top_on_the_structures_mesh": 0.0, "parting_Ir1–O11_Å": 2.5, "bonded": "Ir to 5 Ir; C to 1 Ir (×3); O to 1 Ir"}, "after": {"eV_against_the_top_on_the_structures_mesh": -0.03, "parting_Ir1–O11_Å": 3.14, "bonded": "Ir to 5 Ir; C to 1 Ir (×3); O to 1 Ir"}}, "at_the_top": {"bonds_to_the_slab_Å": {"Ir1–Ir(s)": [2.66, 2.69, 2.77, 2.81, 2.83], "C4–Ir(s)": [1.99], "O6–Ir(s)": [1.99], "C7–Ir(s)": [2.18], "C8–Ir(s)": [2.19]}, "own_bonds_Å": {"Ir1–C2": 1.86, "C2–O3": 1.15, "Ir1–C4": 2.12, "C4–O5": 1.18, "O6–C7": 1.35, "C7–C8": 1.46, "C8–C10": 1.45, "C10–O11": 1.24, "C10–C12": 1.56, "C12–F13": 1.36, "C12–F14": 1.35, "C12–F15": 1.34, "C7–C16": 1.54, "C16–F17": 1.35, "C16–F18": 1.35, "C16–F19": 1.36}, "bader_charge_e": -0.69, "bader_charges_e": {"Ir1": 0.37, "C2": 0.99, "O3": -1.07, "C4": 0.82, "O5": -1.04, "O6": -0.93, "C7": 0.55, "C8": -0.12, "C10": 0.94, "O11": -1.08, "C12": 1.76, "F13": -0.63, "F14": -0.63, "F15": -0.61, "C16": 1.76, "F17": -0.64, "F18": -0.61, "F19": -0.64}, "work_function_eV": {"the_layer_alone": 5.82, "with_it": 5.99}, "wavenumbers_cm-1": "29 43 47 51 52 62 68 74 81 84 91 95 106 122 141 200 205 218 229 238 272 290 316 381 391 400 411 414 456 464 466 491 492 517 540 563 622 673 695 719 770 832 913 986 1052 1071 1084 1113 1124 1171 1215 1234 1403 1552 1824 2004 3069", "to_the_nearest_spectators_Å": ["H9–O(l) 2.43", "F13–F(l) 3.02"], "structure_Å": "Ir1 0.00 0.00 0.87; C2 0.37 -1.33 2.12; O3 0.63 -2.16 2.88; C4 -1.64 0.96 1.82; O5 -1.80 1.25 2.95; O6 4.80 0.26 1.91; C7 4.85 1.61 1.91; C8 3.71 2.48 2.18; H9 3.97 3.47 2.58; C10 2.35 2.07 2.43; O11 1.88 0.94 2.23; C12 1.36 3.12 3.02; F13 0.33 3.32 2.17; F14 1.93 4.32 3.26; F15 0.86 2.66 4.18; C16 6.19 2.12 2.46; F17 7.24 1.45 1.95; F18 6.21 1.95 3.80; F19 6.38 3.45 2.22; Ir(s) 0.34 -1.17 -1.49; Ir(s) -0.20 1.55 -1.41; Ir(s) 2.20 0.61 -0.77; Ir(s) -2.48 1.05 0.02; Ir(s) -1.93 -1.61 -0.07; Ir(s) 4.59 -0.26 0.00; Ir(s) 4.10 2.43 0.03; O(l) 3.98 5.78 1.82; F(l) -1.15 5.96 2.30"}}, "notes": ["Where a top lies below the reactants or the products, the barrier is only the rise to the higher of those."], "doubts": ["Some of these results are doubtful; see the notes after them."], "notes_on_the_results": {"doubts": ["In rev-vdW-DF2 1 of 4 starts of Ir(hfac)(CO)2* on the clean face didn't stay as they were. The lowest of those became Ir(hfac)(CO)* + CO*, 0.40 eV below the given state, which may be short-lived.", "Another path has a saddle in rev-vdW-DF2, at +0.75 eV from this top."]}, "run_times": ["a search for a fragment's layers with the learned potential PET-MAD (218 atoms): 7,757 s on 16 vCPUs (AMD EPYC).", "anneals by molecular dynamics, and relaxations with a learned potential, and not DFT (148 atoms): 127 s on one shared H100.", "relaxations with a learned potential, and not DFT (148 atoms): 1 s on one shared H100.", "rev-vdW-DF2 relaxation of a slab in our DFT code, 4 runs (148 atoms): 643 to 983 s each on 16 vCPUs (AMD EPYC).", "rev-vdW-DF2 single point on a slab in our DFT code, with a search for lower electronic states, 4 runs (148 to 167 atoms): 101 to 830 s each on 16 vCPUs (AMD EPYC, Intel Xeon).", "a search for a fragment's poses with the learned potential PET-MAD (139 atoms): 3,022 s on 16 vCPUs (AMD EPYC).", "a search for a step's saddles with the learned potential PET-MAD, 2 runs (139 to 167 atoms): 3,294 to 3,916 s each on 16 vCPUs (AMD EPYC, Intel Xeon).", "a search for a fragment's poses among spectators with the learned potential PET-MAD (167 atoms): 2,892 s on 16 vCPUs (AMD EPYC).", "rev-vdW-DF2 search for a saddle and its ends in our DFT code, with the learned potential PET-MAD choosing the steps (167 atoms): 5,451 s on 16 vCPUs (Intel Xeon).", "r²SCAN+rVV10 single point on a slab in our DFT code, with a search for lower electronic states, 2 runs (148 to 167 atoms): 377 to 1,093 s each on 16 vCPUs (AMD EPYC, Intel Xeon).", "optB88-vdW single point on a slab in our DFT code, with a search for lower electronic states, 2 runs (148 to 167 atoms): 189 to 223 s each on 16 vCPUs (Intel Xeon).", "RPBE single point on a slab in our DFT code, with a search for lower electronic states, 2 runs (148 to 167 atoms): 68 to 125 s each on 16 vCPUs (AMD EPYC, Intel Xeon).", "rev-vdW-DF2 force constants of an adsorbate by finite differences in our DFT code, 4 runs (167 atoms): 1,394 to 6,246 s each on 16 vCPUs (AMD EPYC, Intel Xeon)."]}